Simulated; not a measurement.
{"subject": "Diffusion of one Al adatom on Al(111) with Ti in a quarter of its top layer", "series": ["Adatoms on Al(111) with Ti in a quarter of its top layer, in which the adatom changes", "Al adatoms on Al(111), with a solute in a quarter of its top layer, in which the solute changes"], "substrate": "The cell has Al₆₀Ti₄ and one adatom, in 11.28 × 11.28 Å at 60°, and is 22.4 Å high. It was cut from the fcc crystal (a = 3.990 Å in r²SCAN+rVV10), with close-packed rows along x, and its lowest 32 atoms are held. The added element's arrangement is a chosen model, p(2×2), and wasn't compared with others, such as mixed, clustered or misfitted ones. The clean slab was relaxed in each semilocal method, also from one random shake, which found nothing lower by over 0.02 eV. No other reconstruction was tried, whatever the real face does.", "method": {"r²SCAN+rVV10": "Plane-wave PAW in the DFT code, with a cutoff of 450 eV (the middle of a smooth one), 3 × 3 k-points centred on Γ, Gaussian smearing of 0.15 eV extrapolated to zero, and a dipole correction. Spin is collinear, with a free moment. Each site and saddle is converged to 0.03 eV/Å on DFT's own forces, and each saddle's DFT curvature along its path is negative or nearly zero, unless a doubt says otherwise. Forces had an SCF tolerance of 1e-6 eV an atom, which is looser than the default. Each energy had the default, and the program's search for lower electronic states.", "PBEsol": "Converged in the same way at its own lattice constant (+0.6%), with a cutoff of 420 eV. Its points began at r²SCAN+rVV10's, and it had no search of its own for other sites or paths.", "RPBE": "Converged in the same way at its own lattice constant (+1.9%), with a cutoff of 420 eV. Its points began at r²SCAN+rVV10's, and it had no search of its own for other sites or paths.", "search": "The learned potential PET-MAD-S v1.6.0, corrected to this case's 31 r²SCAN+rVV10 points, proposed the structures. From 9 unlike places it found 6 sites and traced 3 paths between sites, and 6 exchanges with one surface atom, of which DFT followed the lowest if it came within about 0.6 eV of the hops. Every energy here is DFT's, but which sites a saddle joins, and the stability of each point in other directions, rest on that corrected potential. An exchange that DFT didn't follow can still end far below the adatom's lowest site.", "left_out": "The energies have no zero-point or thermal part, and no spin–orbit coupling. The cell is neutral, and the surface has no defects but those named."}, "known_errors": ["No measurement on a strained, capped, alloyed or partly covered metal was compared. Against 87 measured barriers on flat faces, mostly of metals, r²SCAN+rVV10's median error is 26% (0.08 eV), more often too high than too low, which misses our mark of 20%. Between cases that share an adatom or a substrate and differ by over 0.1 eV, it has the right order in 169 of 186 pairs, with a mean error of 47% of the mean difference. The measurements have errors too, and those of different laboratories sometimes differ severalfold. On the 67 that all three have, the median errors are 25% in r²SCAN+rVV10, 26% in PBEsol and 19% in RPBE.", "Against 26 measured adsorption energies of metal atoms, nearly all on metals, r²SCAN+rVV10's median error is 26% (0.53 eV; always guessing the measured median gives 15%), and it binds too strongly in 21. That misses our mark of 10%.", "A harder search from other starts, begun on another potential, was made for 24 random cases of this sort. It changed none of 31 barriers by over 0.03 eV, and 2 more had a value in only one of the searches. Rearranged structures are only met by chance, and it met one over 0.1 eV below the usual search's lowest in 1 of those cases. In one its lowest site was 1.6 eV (20%) higher.", "In 15 random cases on flat metals, two more layers with a finer k-mesh and more vacuum changed barriers by a mean of 0.01 eV (2% of their mean size) and at most 0.03 eV, and adsorption energies by a mean of 0.04 eV (1% or less of their mean size) and at most 0.14 eV. In 1 case the larger cell gave no barrier. In one more the two cells' lowest sites were unlike structures, 2.8 eV apart.", "In 11 random cases on flat metals, a wider cell changed barriers by a mean of 0.01 eV (3% of their mean size) and at most 0.07 eV, and adsorption energies by a mean of 0.04 eV (1% of their mean size) and at most 0.11 eV. In one more the two cells' lowest sites were unlike structures, 1.1 eV apart."], "meanings": "An adsorption energy is from the clean slab and the free atom, and is negative where the atom binds. A barrier for hopping is the highest saddle on the lowest route that was found from the adatom's lowest site to a copy of it, less that site's energy. A structure counts as rearranged, and not as a site, if an atom of the slab has left its place, or if the adatom lies over 2 Å below where it would touch the slab from above (by covalent radii).", "energies_eV": {"barrier for hopping, in the easiest direction": {"r²SCAN+rVV10": 0.068, "PBEsol": 0.04, "RPBE": 0.072}, "adsorption energy": {"r²SCAN+rVV10": -2.682, "PBEsol": -2.757, "RPBE": -2.252}}, "agreement_between_methods": ["The barrier for hopping spans 0.032 eV among these 3 methods, or 53% of their mean size.", "The adsorption energy spans 0.505 eV among these 3 methods, or 20% of their mean size.", "They agree on the sign of each energy that more than one of them gives."], "rates_per_second": {"about": "At 25, 100, 250 and 400 °C, for crossing one copy of that saddle from the site that its barrier counts from, by transition-state theory with no tunnelling or recrossing. Every method takes r²SCAN+rVV10's prefactors, which treat the adatom alone, on a held slab, as a quantum harmonic oscillator. The prefactors haven't been checked against measurements, and an error of 0.1 eV in a barrier changes a rate 49-fold at 25 °C and 5.6-fold at 400 °C.", "hopping, in the easiest direction": {"prefactor": "3.0e12, 3.0e12, 3.0e12, 2.9e12 (from vibrations of 3.7, 3.7 and 6.6 THz at the site, and 4.6 and 6.8 THz across the saddle)", "note": "The barrier is under 3 kT from 25 °C in r²SCAN+rVV10, PBEsol and RPBE. The motion is then no longer by separate hops, and the rate is only a scale.", "r²SCAN+rVV10": "2.1e11, 3.6e11, 6.5e11, 9.1e11", "PBEsol": "6.2e11, 8.5e11, 1.2e12, 1.5e12", "RPBE": "1.8e11, 3.1e11, 6.0e11, 8.5e11", "fastest_over_slowest": "3.5, 2.7, 2, 1.7"}}, "routes_in_r²SCAN+rVV10": {"barrier for hopping, in the easiest direction": "Routes of this height span the whole plane. On the corrected potential one of them has 6 moves, of 2.0, 0.5, 0.7, 0.7, 0.5 and 2.0 Å, and advances by (2.8, 4.9) Å."}, "sites_and_saddles_in_r²SCAN+rVV10": {"lowest site": {"place": "an fcc hollow (above no atom of the second layer)", "nearest_neighbours_A": "3 Al at 2.68", "height_over_the_clean_slab's_outermost_atom_A": 1.98, "most_displaced_atom_of_the_slab": "Al, by 0.12 Å", "adatom's_Hirshfeld_moment_muB": 0.0, "change_in_the_work_function_eV": 0.03, "atoms_around_the_adatom_A": "Al 0.00 0.00 0.00; Al 1.47 -0.84 -2.08; Al -1.47 -0.84 -2.08; Al 0.00 1.70 -2.07; Ti 0.00 -3.24 -2.22; Ti 2.81 1.63 -2.23; Ti -2.82 1.63 -2.22"}, "saddle of the hop": {"energy_over_the_lowest_site_eV": 0.068, "place": "0.3 Å from a bridge", "nearest_neighbours_A": "2 Al at 2.62, 1 Ti at 2.95", "height_over_the_clean_slab's_outermost_atom_A": 1.92, "most_displaced_atom_of_the_slab": "Al, by 0.22 Å", "adatom's_Hirshfeld_moment_muB": 0.0, "change_in_the_work_function_eV": 0.07, "adatom's_rough_share_of_the_motion_along_the_path": 0.96, "atoms_around_the_adatom_A": "Al 0.00 0.00 0.00; Al -1.51 0.34 -2.11; Al 1.51 0.34 -2.11; Ti 0.00 -2.05 -2.13; Al 0.00 2.71 -1.78; Al -2.84 -2.13 -1.94; Al 2.85 -2.13 -1.94"}}, "clean_surface": {"work_function_eV": {"r²SCAN+rVV10": 4.19, "PBEsol": 4.15, "RPBE": 3.98}, "top_layer's_d_band_centre_from_the_Fermi_level_eV": {"r²SCAN+rVV10": {"Ti": 1.06}}}, "free_atom": {"moment_muB": {"r²SCAN+rVV10": 1.0, "PBEsol": 1.0, "RPBE": 1.0}}, "run_times": ["r²SCAN+rVV10 relaxation of a bulk metal in the DFT code (1 atoms): 7 s on 8 vCPUs (AMD EPYC).", "r²SCAN+rVV10 relaxation of a clean slab (64 atoms): 139 s on 16 vCPUs (AMD EPYC).", "search for sites and paths on the learned potential PET-MAD-S v1.6.0 (65 atoms): 491 s on 8 vCPUs (AMD EPYC).", "r²SCAN+rVV10 single points that steer the search in the DFT code, 4 runs (65 atoms): 34 to 99 s each on 16 vCPUs (AMD EPYC, AMD EPYC 9755).", "search for sites and paths on the learned potential PET-MAD-S v1.6.0, corrected to the DFT points so far, 5 runs (65 atoms): 119 to 402 s each on 8 vCPUs (AMD EPYC, Intel Xeon).", "r²SCAN+rVV10 points that settle a minimum, and its search for lower states, in the DFT code (65 atoms): 313 s on 16 vCPUs (Intel Xeon).", "r²SCAN+rVV10 points that settle a saddle, and its search for lower states, in the DFT code, 5 runs (65 atoms): 265 to 716 s each on 16 vCPUs (AMD EPYC, Intel Xeon).", "r²SCAN+rVV10 single point of a clean slab, with the search for lower states, in the DFT code (64 atoms): 287 s on 16 vCPUs (AMD EPYC 9755).", "r²SCAN+rVV10 states of a free atom in the DFT code (1 atoms): 222 s on 8 vCPUs (AMD EPYC).", "r²SCAN+rVV10 single points for the adatom's vibrations in the DFT code, 2 runs (65 atoms): 97 to 160 s each on 16 vCPUs (AMD EPYC 9755, Intel Xeon Platinum 8488C).", "PBEsol relaxation of a bulk metal in the DFT code (1 atoms): 5 s on 8 vCPUs (AMD EPYC).", "PBEsol relaxation of a clean slab, 2 runs (64 atoms): 14 to 130 s each on 16 vCPUs (AMD EPYC, Intel Xeon).", "PBEsol single point of a clean slab, with the search for lower states, in the DFT code (64 atoms): 128 s on 16 vCPUs (Intel Xeon 6975P-C).", "PBEsol states of a free atom in the DFT code (1 atoms): 65 s on 8 vCPUs (AMD EPYC).", "PBEsol points that settle a minimum, and its search for lower states, in the DFT code (65 atoms): 122 s on 16 vCPUs (Intel Xeon).", "PBEsol points that settle a saddle, and its search for lower states, in the DFT code, 3 runs (65 atoms): 170 to 269 s each on 16 vCPUs (AMD EPYC, Intel Xeon).", "RPBE relaxation of a bulk metal in the DFT code (1 atoms): 6 s on 8 vCPUs (AMD EPYC).", "RPBE relaxation of a clean slab, 2 runs (64 atoms): 14 to 85 s each on 16 vCPUs (AMD EPYC).", "RPBE single point of a clean slab, with the search for lower states, in the DFT code (64 atoms): 103 s on 16 vCPUs (AMD EPYC).", "RPBE states of a free atom in the DFT code (1 atoms): 41 s on 8 vCPUs (AMD EPYC).", "RPBE points that settle a minimum, and its search for lower states, in the DFT code (65 atoms): 112 s on 16 vCPUs (AMD EPYC).", "RPBE points that settle a saddle, and its search for lower states, in the DFT code, 3 runs (65 atoms): 160 to 472 s each on 16 vCPUs (AMD EPYC, Intel Xeon)."]}